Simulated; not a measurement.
{"formula": "KCoZrS3", "space_group": "P2_1/m", "property": "relaxed structure and formation energy", "method": {"name": "r²SCAN", "program": "dft", "known_error": "On compounds other than oxides and halides in our tests, it missed measured formation enthalpies by 0.06 eV per atom and volumes by 1.6% on average. Its competing phases and elements may have used any of our builds. Put on one zero, their energies agreed within 0.13 meV per atom in nine of ten, but about one magnetic run in fifty ended in another state."}, "notes": ["A learned potential took the relaxation's first steps, and DFT finished it. No distortion of lower symmetry was looked for, except any that an order of spins or orbitals brings, so the crystal may be unstable against one.", "The hull is built from a list of measured and predicted phases of these elements, in the same method. Most of those were relaxed by a learned potential and then loosely by DFT, which in a few left the potential's cell as it was.", "In our tests the cohesive energies of 22 transition metals missed by 0.4 eV per atom on average, and a compound carries its elements' errors in proportion.", "A label such as S1 counts that element's sites, in the structure's order.", "Our list of phases has no other structure of this formula, so none was compared.", "r²SCAN's large moments can open a gap in a chalcogenide or pnictide of Fe, Co or Ni that is really a metal, as FeSe is, though a real gap may also be over twice as wide.", "r²SCAN can choose the wrong magnetic order, or give one to a crystal that really has none."], "values": {"formation_energy_eV_per_atom": -1.448, "energy_above_hull_meV_per_atom": 0, "cohesive_energy_eV_per_atom": 4.8, "band_gap_eV": 0.54, "gap_is_direct": false, "least_direct_gap_eV": 0.62, "density_g_per_cm3": 3.53, "volume_Å3_per_atom": 22.4, "magnetic_order": "antiferromagnetic", "kind_of_order_is_decided_in_this_method": true, "net_moment_μB_per_formula_unit": 0.0, "dimensions_of_bonding": 3, "is_polar": false, "nearest_neighbours_Å": {"Co–S": 2.27, "Zr–S": 2.53, "K–S": 3.15}, "neighbours": {"K": "7 S at 3.15 to 3.29 Å", "Co": "4 S (1 at 2.27, 1 at 2.34 and 2 at 2.35 Å), 2 Co at 2.66 Å and 2 Zr at 2.96 Å [CoS₄ tetrahedron, angles 104 to 112°]", "Zr": "6 S at 2.53 to 2.67 Å and 2 Co at 2.96 Å [ZrS₆ octahedron, angles 83 to 97°]", "S1": "1 Co at 2.27 Å, 2 Zr at 2.57 Å and 3 K (2 at 3.26 and 1 at 3.27 Å)", "S2": "3 Zr (2 at 2.61 and 1 at 2.67 Å) and 2 K at 3.15 Å", "S3": "3 Co (1 at 2.34 and 2 at 2.35 Å), 1 Zr at 2.53 Å and 2 K at 3.29 Å"}, "shortest_distances_of_other_pairs_Å": {"K–K": 3.71, "Zr–Zr": 3.71, "K–Co": 3.81}, "lowest_mixture_of_other_formulas": [{"formula": "K2Zr2S5", "space_group": "P2_1/m", "share_of_atoms": 0.75, "formation_energy_eV_per_atom": -1.77, "structure_is_from": "our own calculations"}, {"formula": "CoS", "space_group": "F-43m", "share_of_atoms": 0.167, "formation_energy_eV_per_atom": -0.51, "structure_is_from": "our own calculations"}, {"formula": "Co", "share_of_atoms": 0.083}], "energy_above_that_mixture_meV_per_atom": -36}, "structure": {"cell": {"a": 8.527, "b": 3.707, "c": 9.134, "beta": 111.44}, "sites": [["K", "2e", 0.2213, 0.25, 0.2454], ["Co", "2e", 0.0808, 0.25, 0.6048], ["Zr", "2e", 0.6871, 0.25, 0.1642], ["S", "2e", 0.1166, 0.25, 0.864], ["S", "2e", 0.5338, 0.25, 0.8519], ["S", "2e", 0.7898, 0.25, 0.4613]], "relaxed_in": "r²SCAN", "before_relaxation": {"source": "a calculated one from the Alexandria database", "space_group": "P2_1/m", "cell": {"a": 8.647, "b": 3.674, "c": 9.144, "beta": 112.39}, "sites": [["K", "2e", 0.2138, 0.25, 0.2404], ["Co", "2e", 0.0862, 0.25, 0.5966], ["Zr", "2e", 0.6857, 0.25, 0.1643], ["S", "2e", 0.1179, 0.25, 0.8578], ["S", "2e", 0.5358, 0.25, 0.8492], ["S", "2e", 0.8046, 0.25, 0.47]]}}, "notes_on_the_results": {"notes": ["Through its 4 S, Co shares edges with 2 Co and 2 Zr, and corners with 2 Co (Co–S–Co 104°) and 1 Zr. Through its 6 S, Zr shares edges with 2 Co and 4 Zr, and a corner with 1 Co. That count leaves out K.", "The formation energy is relative to bcc K, ferromagnetic fcc Co (lower in r²SCAN than its usual form), ω-Zr (lower in r²SCAN than its usual form) and orthorhombic S₈.", "The relaxed crystal is itself among the listed phases, one from Alexandria.", "Against the structure on which the magnetic orders were first compared, the lowest one's relaxation shifts atoms by up to 0.09 Å.", "The band gap is indirect, from a point near k = (0.1, 0.11, 0.15) to the zone-boundary point k = (0, 0, 0.5). The least direct gap lies at the zone-boundary point k = (0, 0, 0.5). Here k is in the reciprocal axes of the conventional cell."]}, "run_times": {"relaxation_and_ground_state": ["The learned potential PET-OMat, first guess at the structure, which DFT may not use (12 atoms): 9 s on 4 vCPUs (Intel Xeon).", "r²SCAN single point, 7 runs (12 atoms): from 12 s (72 k-points, light settings) to 34 s (72 k-points, spin-polarised, light settings) on 4 vCPUs (Intel Xeon), summing to 2.5 min.", "r²SCAN single point, 12 runs (spin-polarised): from 9 s (12 atoms, 96 k-points, light settings) to 81 s (48 atoms, 24 k-points, light settings) on 16 vCPUs, summing to 5.6 min.", "r²SCAN relaxation, 3 runs (spin-polarised, 6 steps): from 31 s (12 atoms, 72 k-points) to 57 s (24 atoms, 36 k-points) on 16 vCPUs (Intel Xeon), summing to 2.1 min.", "r²SCAN single point with band energies, 2 runs (12 atoms, 144 k-points, spin-polarised): 29 s (bands at 31 k-points) and 1.9 min (bands at 170 k-points) on 16 vCPUs (Intel Xeon).", "Together these used 2.9 vCPU-hours."]}}